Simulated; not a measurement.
{"material": "amorphous Si₆₇Al₃₃ oxynitride with 37% N", "nominal_atomic_percent": {"Al": 12.95, "N": 22.48, "O": 38.28, "Si": 26.29}, "how_its_cells_were_made": "The learned potential PET-MAD-S 1.6 cooled 6 melts of about 102 atoms (starting temperature 3800 to 4400 K) at 85 to 96 K/ps, with its pressure corrected to DFT's, to 45% of their starting temperature, and then to 300 K in a few ps. VASP, in r²SCAN+rVV10 without spin, then relaxed each glass's atoms and volume at 0 K. Springs kept the hot anions from pairing. So fast a quench leaves more disorder than a real glass has, and the composition may really crystallise or unmix.", "cells": 6, "density": {"method": "The volume that VASP's r²SCAN+rVV10 gave after the learned potential's quench.", "known_error": "It was 4% from the measured density (root mean square) in 45 oxide glasses and dense films.", "g_per_cm3": 2.85}, "thermal_conductivity": {"method": "Calculated by the harmonic theory of Allen and Feldman, in r²SCAN+rVV10 without spin, by our plane-wave PAW DFT code. That relaxed each cell's atoms again at its volume, to 0.003 eV/Å, and found its force constants by perturbation theory, at 500 eV and Γ. They were interpolated to 4×4×4 wavevectors, with the long-ranged forces of the Born charges. A mode's diffusivity sums its couplings to the others by the heat flux, and we gave that sum's delta function a Gaussian's standard deviation of 1.6 meV, which is four spacings of the lower half of the modes. The modes have Bose–Einstein statistics, and the structure is frozen at every temperature. Anharmonicity, the long free paths of sound waves, any electrons' heat and a film's interfaces are left out.", "known_error": "It usually reads low, and it failed its check on films. For about 55 bulk oxide glasses at room temperature, it gave a median 0.8 of the measured value, and 0.65 to 1.1 for eight in ten. About a quarter of those were measured as diffusivities, which we multiplied by our own heat capacities. For 19 oxide and nitride films the median was 0.8 too, but that range was 0.5 to 1.6, and it predicted the changes between one laboratory's films no better than assuming none. In–Zn and In–Ga–Zn oxides read 0.45 to 0.75, and no oxide of Hf or Zr could be checked. Other temperatures are nearly unchecked, and the cold values can be much lower still, as Si₃N₄'s was at 100 K.", "numerical_tests": "In tests on three to fourteen oxide cells each, other k-points, a higher cutoff or HSE06 moved the value at 300 K by under 2%. Twice the atoms moved Al₂O₃'s by 2%, and SiO₂'s by −1 ± 8%. VASP's force constants, with our own sum, agreed within 3% in two cells.", "cautions": ["Some of these results are doubtful; see the notes after them."], "at_300_k_w_per_m_k": 1.2, "its_standard_error_over_the_cells": 0.02, "by_cell_at_300_k_w_per_m_k": {"1": 1.18, "2": 1.17, "3": 1.27, "4": 1.23, "5": 1.15, "6": 1.17}, "thermal_diffusivity_at_300_k_mm2_per_s": 0.573, "by_temperature_w_per_m_k": {"100 K": 0.479, "150 K": 0.742, "200 K": 0.939, "250 K": 1.09, "300 K": 1.2, "400 K": 1.35, "500 K": 1.44, "600 K": 1.5}, "notes_on_the_results": {"cautions": ["In cells 1, 2 and 6, halving or doubling the Gaussian changes the value at 100 K by 11 to 13%."]}}, "minimum_thermal_conductivity": {"method": "Cahill and Pohl's formula, for comparison, with the speeds of sound from Voigt's averages of VASP's r²SCAN+rVV10 elastic constants. For those a learned potential proposed how the ions follow a strain.", "known_error": "For about 75 oxides and nitrides, the value at 300 K was a median 1.0 times the measured one, and 0.7 to 1.6 for eight in ten. Such cells' Young's moduli average about a fifth under the measured ones, so the speeds are probably a tenth low.", "longitudinal_and_transverse_speeds_km_per_s": [8.13, 4.64], "at_300_k_w_per_m_k": 1.4, "at_high_temperature_w_per_m_k": 1.9}, "thermodynamics": {"method": "Our harmonic sums over the same r²SCAN+rVV10 modes of our DFT code, at constant volume.", "known_error": "They weren't checked against measurements. They leave out anharmonicity, expansion, the glass transition and the configurational entropy.", "heat_capacity_j_per_g_k": {"100 K": 0.21, "150 K": 0.369, "200 K": 0.511, "250 K": 0.631, "300 K": 0.732, "400 K": 0.88, "500 K": 0.978, "600 K": 1.04}, "vibrational_entropy_at_300_k_j_per_k_and_mole_of_atoms": 12.1, "zero_point_energy_mev_per_atom": 103.0}, "vibrations": {"method": "Our sums over the same harmonic r²SCAN+rVV10 modes and Allen–Feldman diffusivities of our DFT code, with the cells pooled. A participation ratio is 1 where all atoms share a mode's energy equally.", "known_error": "They weren't checked against measurements. In four cells of various glasses, VASP's wavenumbers agreed within about 5 cm⁻¹ (root mean square). So small a cell describes the lowest band poorly, and overstates a localised mode's participation ratio.", "columns": ["per cent of the modes", "their mean diffusivity in mm²/s", "per cent of the conductivity at 300 K", "their mean participation ratio at Γ", "per cent of the infrared intensity at Γ, by the Born charges of every cell"], "by_wavenumber_per_cm": {"0 to 100": [2.3, 1.459, 9.6, 0.32, 0.2], "100 to 200": [9.7, 0.803, 21.9, 0.46, 0.9], "200 to 300": [13.1, 0.672, 23.1, 0.47, 2.2], "300 to 400": [13.8, 0.59, 19.1, 0.48, 5.2], "400 to 500": [11.5, 0.462, 10.9, 0.47, 8.2], "500 to 600": [8.7, 0.396, 5.9, 0.4, 7.3], "600 to 700": [8.2, 0.35, 4.0, 0.36, 8.7], "700 to 800": [8.5, 0.245, 2.3, 0.29, 12.5], "800 to 900": [6.5, 0.21, 1.2, 0.2, 16.2], "900 to 1000": [6.5, 0.192, 0.8, 0.15, 17.2], "1000 to 1100": [6.6, 0.233, 0.8, 0.16, 12.8], "1100 to 1200": [3.9, 0.269, 0.4, 0.12, 7.5], "1200 to 1300": [0.8, 0.128, 0.0, 0.04, 1.1]}}, "dielectric_response": {"method": "Perturbation theory in r²SCAN+rVV10 by our DFT code, on a shifted 2×2×2 mesh, with the ions' part from the harmonic modes at Γ. One soft mode can dominate that part in a cell, so these are medians over every cell.", "known_error": "These weren't themselves checked against measurements. In 356 oxide cells both constants were a median 2% above those of a method in VASP, whose static constant erred by about 25% against measured oxides. That one was 1.6 to 1.8 times too high for five of nine films with much La or Zr, and only 0.4 to 0.6 of the four highest measured constants, those of Nb₂O₅, SrTa₂O₆, LaLuO₃ and a bismuth borate.", "electronic_dielectric_constant": 3.05, "static_dielectric_constant": 7.09, "mean_born_charges_e": {"Al": 2.75, "N": -2.19, "O": -1.86, "Si": 3.21}}, "run_times": ["r²SCAN+rVV10 relaxation, perturbation theory with a field and Allen–Feldman sums in our DFT code, 6 runs (99 to 102 atoms): 291 to 393 s each on 16 vCPUs (AMD EPYC)."]}